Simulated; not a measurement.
{"formula": "C15H13Cl3N3NdO", "space_group": "P-1", "property": "electric field gradients and quadrupole couplings", "method": {"name": "r²SCAN+rVV10", "program": "our DFT code", "known_error": "In our tests on 74 crystals, 83 quadrupole couplings of various elements lay typically 10% from the measured ones, and within 25% four times in five, though small ones can be far off."}, "notes": ["The gradients are for atoms at rest. Vzz is the tensor's principal value of largest size. A coupling is the size of eQVzz/h, for the isotope's tabulated quadrupole moment Q (Stone, IAEA, INDC(NDS)-0833, 2021). A site's number counts its element's sites in the structure's order.", "Our tests had no ²H, and no ¹⁴N in a molecule. Where water or a CH₃, NH₃ or NH₄ group turns, a measured coupling is an average, and can be far smaller.", "Any hyperfine field from the 4f moments of Nd is left out.", "The remaining notes are on the crystal's structure and ground state.", "Nd is calculated as trivalent, with its 4f electrons held in the core, so their moment and levels are left out. Its PAW file is pslibrary's, regenerated with an added f projector that was set by agreement with VASP.", "The gap in r²SCAN+rVV10 is usually too narrow, but the 4f levels that are left out, above all Pr's and Tb's, can really lie inside a wide gap, and make the real one narrower still."], "caution": "Some of these results are doubtful; see the notes after them.", "structure": {"cell": {"a": 9.702, "b": 9.798, "c": 10.178, "alpha": 94.22, "beta": 109.53, "gamma": 113.79}, "sites": [["N", "2i", 0.1299, 0.3594, 0.2104], ["N", "2i", 0.2049, 0.7519, 0.8891], ["N", "2i", 0.3353, 0.8083, 0.6898], ["H", "2i", 0.0459, 0.3021, 0.8561], ["H", "2i", 0.0423, 0.9188, 0.395], ["H", "2i", 0.1681, 0.0348, 0.5374], ["H", "2i", 0.162, 0.6847, 0.1967], ["H", "2i", 0.2002, 0.0444, 0.2146], ["H", "2i", 0.308, 0.8148, 0.4818], ["H", "2i", 0.3425, 0.3913, 0.9453], ["H", "2i", 0.309, 0.0907, 0.0268], ["H", "2i", 0.3583, 0.4376, 0.3737], ["H", "2i", 0.3951, 0.0946, 0.4674], ["H", "2i", 0.4077, 0.1654, 0.8926], ["H", "2i", 0.4599, 0.7608, 0.2762], ["H", "2i", 0.5079, 0.4729, 0.2153], ["Nd", "2i", 0.0274, 0.7258, 0.6232], ["C", "2i", 0.0429, 0.3266, 0.0675], ["C", "2i", 0.1172, 0.335, 0.9704], ["C", "2i", 0.1341, 0.7173, 0.9833], ["C", "2i", 0.2225, 0.7188, 0.124], ["C", "2i", 0.2852, 0.3859, 0.0212], ["C", "2i", 0.2925, 0.4113, 0.2583], ["C", "2i", 0.3307, 0.0851, 0.2418], ["C", "2i", 0.3666, 0.7937, 0.9328], ["C", "2i", 0.3757, 0.4284, 0.1681], ["C", "2i", 0.3881, 0.7606, 0.1684], ["C", "2i", 0.3926, 0.1128, 0.1367], ["C", "2i", 0.3965, 0.8356, 0.5892], ["C", "2i", 0.4392, 0.8315, 0.8259], ["C", "2i", 0.4384, 0.1128, 0.3821], ["C", "2i", 0.4622, 0.8, 0.0727], ["O", "2i", 0.1208, 0.9265, 0.4893], ["Cl", "2i", 0.0036, 0.5723, 0.3585], ["Cl", "2i", 0.0871, 1.0051, 0.7799], ["Cl", "2i", 0.2676, 0.2909, 0.5598]], "relaxed_in": "r²SCAN+rVV10", "starting_structure": "a measured one from the Crystallography Open Database"}, "values": {"sites": {"N1": {"Vzz_1e21_V_per_m2": -7.79, "asymmetry": 0.14, "isotope": "14N", "quadrupole_coupling_size_MHz": 3.85, "highest_NQR_line_MHz": 3.02}, "N2": {"Vzz_1e21_V_per_m2": -7.71, "asymmetry": 0.02, "isotope": "14N", "quadrupole_coupling_size_MHz": 3.81, "highest_NQR_line_MHz": 2.88}, "N3": {"Vzz_1e21_V_per_m2": -7.59, "asymmetry": 0.1, "isotope": "14N", "quadrupole_coupling_size_MHz": 3.75, "highest_NQR_line_MHz": 2.91}, "H1": {"Vzz_1e21_V_per_m2": 2.86, "asymmetry": 0.08, "isotope": "2H", "quadrupole_coupling_size_MHz": 0.198, "highest_NQR_line_MHz": 0.152}, "H2": {"Vzz_1e21_V_per_m2": 3.57, "asymmetry": 0.12, "isotope": "2H", "quadrupole_coupling_size_MHz": 0.247, "highest_NQR_line_MHz": 0.193}, "H3": {"Vzz_1e21_V_per_m2": 3.65, "asymmetry": 0.12, "isotope": "2H", "quadrupole_coupling_size_MHz": 0.252, "highest_NQR_line_MHz": 0.197}, "H4": {"Vzz_1e21_V_per_m2": 2.77, "asymmetry": 0.07, "isotope": "2H", "quadrupole_coupling_size_MHz": 0.191, "highest_NQR_line_MHz": 0.147}, "H5": {"Vzz_1e21_V_per_m2": 2.7, "asymmetry": 0.03, "isotope": "2H", "quadrupole_coupling_size_MHz": 0.187, "highest_NQR_line_MHz": 0.142}, "H6": {"Vzz_1e21_V_per_m2": 2.79, "asymmetry": 0.09, "isotope": "2H", "quadrupole_coupling_size_MHz": 0.193, "highest_NQR_line_MHz": 0.149}, "H7": {"Vzz_1e21_V_per_m2": 2.85, "asymmetry": 0.04, "isotope": "2H", "quadrupole_coupling_size_MHz": 0.197, "highest_NQR_line_MHz": 0.149}, "H8": {"Vzz_1e21_V_per_m2": 2.73, "asymmetry": 0.07, "isotope": "2H", "quadrupole_coupling_size_MHz": 0.189, "highest_NQR_line_MHz": 0.145}, "H9": {"Vzz_1e21_V_per_m2": 2.75, "asymmetry": 0.08, "isotope": "2H", "quadrupole_coupling_size_MHz": 0.19, "highest_NQR_line_MHz": 0.146}, "H10": {"Vzz_1e21_V_per_m2": 2.89, "asymmetry": 0.06, "isotope": "2H", "quadrupole_coupling_size_MHz": 0.2, "highest_NQR_line_MHz": 0.153}, "H11": {"Vzz_1e21_V_per_m2": 2.75, "asymmetry": 0.07, "isotope": "2H", "quadrupole_coupling_size_MHz": 0.19, "highest_NQR_line_MHz": 0.146}, "H12": {"Vzz_1e21_V_per_m2": 2.8, "asymmetry": 0.04, "isotope": "2H", "quadrupole_coupling_size_MHz": 0.194, "highest_NQR_line_MHz": 0.147}, "H13": {"Vzz_1e21_V_per_m2": 2.81, "asymmetry": 0.06, "isotope": "2H", "quadrupole_coupling_size_MHz": 0.194, "highest_NQR_line_MHz": 0.148}, "Nd": {"Vzz_1e21_V_per_m2": null}, "C1": {"Vzz_1e21_V_per_m2": 2.29, "asymmetry": 0.87}, "C2": {"Vzz_1e21_V_per_m2": 3.32, "asymmetry": 0.17}, "C3": {"Vzz_1e21_V_per_m2": 2.57, "asymmetry": 0.78}, "C4": {"Vzz_1e21_V_per_m2": 3.13, "asymmetry": 0.19}, "C5": {"Vzz_1e21_V_per_m2": 3.74, "asymmetry": 0.12}, "C6": {"Vzz_1e21_V_per_m2": 3.21, "asymmetry": 0.81}, "C7": {"Vzz_1e21_V_per_m2": 4.18, "asymmetry": 0.04}, "C8": {"Vzz_1e21_V_per_m2": 2.5, "asymmetry": 0.82}, "C9": {"Vzz_1e21_V_per_m2": 3.28, "asymmetry": 0.06}, "C10": {"Vzz_1e21_V_per_m2": 3.92, "asymmetry": 0.04}, "C11": {"Vzz_1e21_V_per_m2": 3.19, "asymmetry": 0.22}, "C12": {"Vzz_1e21_V_per_m2": 3.32, "asymmetry": 0.8}, "C13": {"Vzz_1e21_V_per_m2": 2.4, "asymmetry": 0.86}, "C14": {"Vzz_1e21_V_per_m2": 3.24, "asymmetry": 0.04}, "C15": {"Vzz_1e21_V_per_m2": 3.18, "asymmetry": 0.2}, "O": {"Vzz_1e21_V_per_m2": -14.0, "asymmetry": 0.73, "isotope": "17O", "quadrupole_coupling_size_MHz": 8.67, "highest_NQR_line_MHz": 2.4}, "Cl1": {"Vzz_1e21_V_per_m2": 3.24, "asymmetry": 0.59, "Vzz_axis": "at 78° to the line to its nearest atom, an H", "isotope": "35Cl", "quadrupole_coupling_size_MHz": 6.41, "highest_NQR_line_MHz": 3.38}, "Cl2": {"Vzz_1e21_V_per_m2": 3.22, "asymmetry": 0.79, "Vzz_axis": "at 65° to the line to its nearest atom, an H", "isotope": "35Cl", "quadrupole_coupling_size_MHz": 6.36, "highest_NQR_line_MHz": 3.5}, "Cl3": {"Vzz_1e21_V_per_m2": -3.51, "asymmetry": 0.69, "Vzz_axis": "at 88° to the line to its nearest atom, an H", "isotope": "35Cl", "quadrupole_coupling_size_MHz": 6.94, "highest_NQR_line_MHz": 3.74}}}, "ground_state": {"method": "r²SCAN+rVV10", "program": "our DFT code", "energy_above_hull_meV_per_atom": 191, "magnetic_order_without_4f_moments": "none"}, "notes_on_the_results": {"notes": ["In 10²¹ V/m², Vzz comes out as +8.6 (asymmetry 0.86) at Nd. That isn't given as a value, since the 4f electrons are frozen as a round shell, which leaves out their own gradient.", "By Löwdin's projections, Cl1's p orbital along the axis of Vzz holds 1.79 electrons, and the two across it 1.88 each on average; Cl2's p orbital along the axis of Vzz holds 1.82 electrons, and the two across it 1.89 each on average; Cl3's p orbital along the axis of Vzz holds 1.92 electrons, and the two across it 1.85 each on average. These counts move charge from anions to cations, so they compare only between sites with like neighbours, and to about 0.03 electron. In our tests an imbalance of under 0.2 electron followed the gradient poorly.", "Where the asymmetry is near 1, Vzz's sign and axis say little."]}, "run_times": {"this_property": ["Our DFT code, r²SCAN+rVV10 single point with electric field gradients (72 atoms, 60 k-points): 3.0 min on 16 vCPUs (Intel Xeon).", "Our DFT code, r²SCAN+rVV10 single point (72 atoms, 60 k-points): 42 s on 16 vCPUs (AMD EPYC).", "Together these used 60 vCPU-minutes."]}}